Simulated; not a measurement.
{"formula": "Ca2HgBr6", "space_group": "C2/m", "property": "band gap", "method": {"name": "HSE06, without phonons or spin–orbit coupling, but for the values that name the coupling", "program": "dft", "known_error": "In our tests on 150 semiconductors to which it gave 1 to 4 eV, HSE06 missed the measured gap by 0.3 eV on average, and was up to about 1 eV too narrow in ionic ones."}, "notes": ["The change that spin–orbit coupling makes to the gap is from HSE06 made self-consistent with it.", "In our tests on 16 gaps under 4 eV, HSE06 with the coupling was 0.2 eV narrower than measured on average, and it can be 1 eV narrower in an ionic crystal.", "Coordinates of k are in the reciprocal axes of the conventional cell."], "values": {"band_gap_eV": 3.04, "gap_type": "indirect", "valence_top_at": "zone-boundary point k = (0.5, 0.5, −0.5)", "conduction_bottom_at": "Γ", "least_direct_gap_eV": 3.27, "least_direct_gap_at": "Γ", "band_gap_with_spin_orbit_eV": 2.96, "least_direct_gap_with_spin_orbit_eV": 3.17}, "structure": {"cell": {"a": 14.432, "b": 4.159, "c": 9.563, "beta": 102}, "sites": [["Ca", "4i", 0.3362, 0, 0.6698], ["Hg", "2a", 0, 0, 0], ["Br", "4i", 0.0226, 0, 0.302], ["Br", "4i", 0.3047, 0, 0.361], ["Br", "4i", 0.3633, 0, 0.9788]], "relaxed_in": "r²SCAN+rVV10", "starting_structure": "a calculated one from the Alexandria database"}, "ground_state": {"method": "r²SCAN+rVV10", "program": "dft", "energy_above_hull_meV_per_atom": 17, "band_gap_eV": 2.35, "band_gap_with_spin_orbit_eV": 2.29, "magnetic_order": "none"}, "run_times": {"this_property": ["HSE06 single point with band energies, 2 runs (9 atoms): 12 s (16 k-points, bands at 1 k-point) and 27 s (36 k-points, bands at 4 k-points) on 16 vCPUs (Intel Xeon).", "HSE06+SOC single point with band energies (9 atoms, 16 k-points, bands at 1 k-point): 59 s on 16 vCPUs (Intel Xeon).", "Together these used 26 vCPU-minutes."]}}